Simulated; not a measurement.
{"material": "amorphous Ta₅₄Ti₂₈Si₁₈ oxide", "family": "optical oxide films and glasses", "design": {"base": "Ta", "second": "Ti", "second_percent": 28, "third": "Si", "third_percent": 18, "fourth": null, "fourth_percent": 0}, "nominal_atomic_percent": {"O": 69.42, "Si": 5.5, "Ta": 16.51, "Ti": 8.56}, "method": "One cell of this glass, which learned potentials quenched from the melt and DFT then relaxed. One cell's values scatter about the glass's. Springs kept the hot anions from pairing. So fast a quench leaves more disorder than a real glass has, and the composition may really crystallise or unmix. VASP then calculated the cells in r²SCAN+rVV10 at one k-point, without spin. A cell counts as relaxed if no force is over 0.15 eV/Å. A learned potential proposes how the ions follow a strain or a field, and directions in which it slides are pinned. That can leave one cell's modulus a fifth too high. The moduli are Voigt's averages, an upper bound. Neighbours are counted within 1.32 times the cation's usual distance to its three nearest anions, and their means are over the cations. The mean bond length averages each kind of bond's median. The formation energy is from the elements' crystals and molecules, whose runs had their own cutoff and k-meshes, with no correction. The electrons' responses are plain r²SCAN's. The spectrum is of independent electrons on a finer mesh, with the empty bands raised by HSE06's shift. Tauc's line is fitted where α is 30,000 to 200,000 per cm, and no gap is given where it ends well below the cells' lowest transitions. The index is at 633 nm, from ε∞ in a finite field, with that spectrum's dispersion.", "check_against_measurements": {"summary": "Against measurements on dense films and bulk glasses of oxides and oxynitrides, this method's mean error, and its root-mean-square error in a change, were: density 1% low and 5% (45 cases); Young's modulus 18% low and 21% (29 cases); index 1% high and 3% (34 cases); dielectric constant κ 3% low and 37% (76 cases); Tauc gap 13% low and 23% (31 cases, and 1 with no value). Over amorphous materials of all sorts, they were 1% high and 2% for 50 bond lengths, and 1% high and 13% for 53 coordination numbers. No formation energy or thermal conductivity was compared.", "properties": {"density": {"bar": "met", "least_change_taken_as_resolved": "12%"}, "Young's modulus": {"bar": "missed, with an error in a change of 21% (23% among films), against a bar of 11% and 64% for predicting no change", "least_change_taken_as_resolved": "26%"}, "refractive index": {"bar": "missed, with an error in a change of 4.1% among films, against a bar of 3.5% and 19% for predicting no change", "least_change_taken_as_resolved": "7%"}, "dielectric constant κ": {"bar": "missed, with an error in a change of 37% (45% among films), against a bar of 15% and 90% for predicting no change", "least_change_taken_as_resolved": "57%"}, "Tauc gap": {"bar": "missed, with an error in a change of 23%, against a bar of 9% and 39% for predicting no change", "least_change_taken_as_resolved": "26%"}, "mean bond length": {"bar": "missed, with an error in a change of 2.7% among films, against a bar of 2% and 22% for predicting no change", "least_change_taken_as_resolved": "4%"}, "mean coordination number": {"bar": "missed, with an error in a change of 13% (15% among films), against a bar of 10% and 69% for predicting no change", "least_change_taken_as_resolved": "17%"}}}, "atoms_in_the_cell": {"O": 70, "Si": 6, "Ta": 16, "Ti": 9}, "density_g_per_cm3": 5.437, "youngs_modulus_gpa": 76.202, "mean_coordination": 5.129, "mean_bond_length_angstrom": 1.876, "formation_energy_ev_per_atom": -3.066, "bulk_modulus_gpa": 55.05, "shear_modulus_gpa": 30.017, "failures": [], "structure_from_the_learned_potential": {"cubic_cell_side_angstrom": 11.218, "positions_angstrom": {"O": [[2.237, 9.235, 9.689], [9.819, 11.099, 8.573], [9.55, 9.142, 6.658], [1.628, 6.077, 8.813], [3.618, 0.377, 9.275], [4.943, 6.086, 6.859], [0.694, 7.269, 0.512], [6.761, 1.94, 0.048], [3.402, 1.119, 4.103], [3.439, 2.634, 1.62], [4.145, 5.193, 3.706], [5.627, 10.119, 3.467], [1.0, 0.126, 9.558], [7.927, 8.996, 4.107], [3.58, 3.916, 7.966], [6.044, 3.706, 2.566], [5.835, 3.73, 6.232], [1.151, 4.868, 3.57], [5.208, 0.758, 1.821], [4.967, 9.069, 9.516], [9.507, 0.134, 4.216], [2.35, 5.543, 6.025], [11.145, 2.153, 8.513], [2.9, 2.754, 10.017], [9.829, 6.161, 10.511], [7.324, 1.818, 4.413], [4.346, 6.164, 9.52], [6.323, 4.712, 8.704], [7.64, 5.426, 3.933], [7.939, 0.784, 6.918], [10.236, 1.348, 10.825], [2.188, 7.19, 2.57], [7.617, 9.898, 9.256], [8.398, 3.257, 6.15], [10.524, 1.897, 5.964], [1.517, 1.429, 0.667], [7.486, 4.588, 10.791], [3.219, 7.777, 7.719], [2.377, 10.405, 7.347], [5.078, 3.863, 11.037], [3.349, 7.59, 0.254], [0.734, 8.164, 6.425], [2.433, 5.187, 0.787], [0.92, 1.308, 3.086], [6.021, 9.662, 0.823], [5.315, 0.756, 5.925], [11.099, 9.025, 3.469], [2.634, 7.815, 4.724], [10.37, 4.59, 7.675], [9.882, 6.671, 5.593], [10.36, 7.188, 8.172], [0.566, 4.172, 10.195], [4.362, 9.583, 5.746], [9.202, 8.431, 1.52], [0.299, 3.426, 1.395], [3.077, 1.582, 6.949], [2.426, 10.274, 2.241], [5.722, 7.281, 4.205], [8.535, 2.646, 8.836], [5.763, 2.129, 8.472], [9.714, 2.388, 2.652], [7.538, 5.753, 6.651], [9.922, 4.01, 4.452], [2.009, 10.228, 4.914], [5.852, 6.128, 1.367], [7.796, 10.898, 2.188], [6.929, 9.429, 6.559], [10.405, 10.891, 1.728], [6.869, 7.289, 10.373], [10.026, 5.748, 2.159]], "Si": [[10.41, 7.777, 6.677], [10.815, 0.844, 9.383], [6.153, 5.076, 7.109], [2.172, 6.792, 0.982], [2.324, 10.676, 8.986], [6.207, 10.69, 2.054]], "Ta": [[11.02, 5.645, 9.108], [3.462, 0.177, 5.753], [10.878, 1.39, 1.395], [3.245, 5.668, 7.75], [2.559, 0.94, 2.402], [9.248, 9.805, 2.969], [6.654, 2.007, 6.147], [9.287, 1.966, 4.545], [5.352, 2.629, 1.252], [2.517, 5.94, 4.201], [1.856, 3.477, 0.121], [5.95, 5.639, 3.151], [7.006, 3.022, 9.724], [8.374, 10.284, 7.585], [5.935, 5.68, 10.625], [6.113, 8.995, 4.9]], "Ti": [[6.499, 9.069, 10.407], [2.43, 8.723, 6.394], [9.893, 2.835, 7.441], [3.849, 2.073, 8.554], [10.769, 4.29, 2.837], [10.14, 7.018, 0.869], [1.652, 9.098, 3.485], [3.546, 8.02, 9.686], [8.76, 5.244, 5.401]]}}, "structure_relaxed_by_dft": {"cubic_cell_side_angstrom": 11.211, "positions_angstrom": {"O": [[2.181, 9.246, 9.666], [9.798, 11.067, 8.613], [9.531, 9.089, 6.703], [1.837, 6.229, 9.014], [3.676, 0.343, 9.2], [4.94, 6.115, 6.894], [0.625, 6.926, 0.224], [6.771, 1.932, 0.056], [3.438, 1.132, 4.066], [3.444, 2.613, 1.595], [4.065, 5.218, 3.69], [5.587, 10.081, 3.435], [1.043, 0.184, 9.469], [7.9, 8.953, 4.088], [3.564, 3.917, 7.94], [6.018, 3.712, 2.593], [5.86, 3.796, 6.224], [1.095, 4.771, 3.623], [5.168, 0.748, 1.811], [4.83, 8.926, 9.503], [9.492, 0.109, 4.248], [2.298, 5.606, 6.027], [11.117, 2.182, 8.543], [2.943, 2.699, 9.997], [9.642, 6.169, 10.469], [7.344, 1.908, 4.464], [4.396, 6.15, 9.515], [6.373, 4.742, 8.715], [7.61, 5.494, 3.911], [7.982, 0.803, 6.877], [10.282, 1.319, 10.843], [1.887, 7.113, 2.522], [7.484, 9.94, 9.203], [8.417, 3.351, 6.259], [10.557, 2.02, 5.994], [1.574, 1.34, 0.645], [7.484, 4.584, 10.836], [3.209, 7.789, 7.655], [2.382, 10.384, 7.298], [5.081, 3.864, 11.031], [3.224, 7.531, 0.281], [0.762, 8.205, 6.26], [2.487, 5.083, 0.881], [0.985, 1.209, 3.054], [5.947, 9.667, 0.777], [5.308, 0.818, 5.942], [11.062, 9.027, 3.486], [2.7, 7.841, 4.595], [10.556, 4.705, 7.872], [9.924, 6.625, 5.675], [10.608, 7.284, 8.232], [0.665, 4.211, 10.227], [4.344, 9.618, 5.735], [9.215, 8.372, 1.54], [0.333, 3.348, 1.39], [3.024, 1.604, 6.936], [2.475, 10.19, 2.192], [5.664, 7.262, 4.232], [8.576, 2.704, 8.851], [5.798, 2.169, 8.429], [9.769, 2.324, 2.699], [7.533, 5.847, 6.644], [9.809, 4.009, 4.412], [2.024, 10.254, 4.856], [5.802, 6.156, 1.372], [7.769, 10.858, 2.183], [6.916, 9.469, 6.521], [10.388, 10.822, 1.712], [6.881, 7.322, 10.392], [9.996, 5.665, 2.122]], "Si": [[10.485, 7.78, 6.698], [10.811, 0.841, 9.374], [6.178, 5.125, 7.128], [2.071, 6.657, 0.959], [2.349, 10.669, 8.934], [6.175, 10.664, 2.029]], "Ta": [[11.143, 5.797, 9.32], [3.454, 0.213, 5.729], [10.924, 1.325, 1.425], [3.244, 5.68, 7.723], [2.642, 0.868, 2.349], [9.238, 9.784, 2.982], [6.659, 2.057, 6.215], [9.295, 1.952, 4.604], [5.366, 2.637, 1.247], [2.435, 5.946, 4.174], [1.907, 3.393, 0.151], [5.9, 5.635, 3.149], [7.034, 3.043, 9.736], [8.358, 10.285, 7.58], [5.941, 5.708, 10.619], [6.096, 8.98, 4.879]], "Ti": [[6.372, 9.067, 10.34], [2.486, 8.726, 6.319], [9.969, 3.018, 7.489], [3.864, 2.077, 8.514], [10.746, 4.217, 2.83], [10.046, 6.937, 0.846], [1.632, 9.104, 3.46], [3.359, 7.908, 9.694], [8.723, 5.282, 5.382]]}}, "run_times": ["melt and quench on the learned potential PET-MAD-S 1.6 (with VASP's single points, to correct its pressure), 6 runs (98 to 102 atoms): 3,750 to 6,588 s each on 4 vCPUs (AMD EPYC, Intel Xeon).", "r²SCAN+rVV10 relaxation in VASP, 6 runs (98 to 102 atoms): 1,284 to 3,074 s each on 16 vCPUs (AMD EPYC, Intel Xeon).", "r²SCAN response to a field in VASP, 4 runs (98 atoms): 1,445 to 2,441 s each on 16 vCPUs (AMD EPYC, Intel Xeon).", "r²SCAN response to a field in VASP (again, by damped steps, as the Born charges had missed their sum rule), 2 runs (98 atoms): 3,742 to 5,773 s each on 16 vCPUs (AMD EPYC).", "r²SCAN+rVV10 force constants in VASP, 4 runs (98 atoms): 704 to 1,171 s each on 16 vCPUs (AMD EPYC, Intel Xeon).", "r²SCAN+rVV10 elastic constants in VASP, 6 runs (98 to 102 atoms): 1,090 to 1,969 s each on 16 vCPUs (AMD EPYC, Intel Xeon).", "HSE06 levels in VASP, 4 runs (98 atoms): 207 to 332 s each on 16 vCPUs (AMD EPYC, Intel Xeon).", "r²SCAN optical spectrum in VASP, 4 runs (98 atoms): 538 to 863 s each on 16 vCPUs (AMD EPYC)."]}